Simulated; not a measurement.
{"formula": "ZrFe2", "space_group": "Fd-3m", "property": "shifts of the vibrations at Γ with pressure", "method": {"name": "harmonic modes at Γ, from force constants by displacements in r²SCAN, in cells with 2% less and more volume, with the shape and atoms relaxed, in the same magnetic order", "program": "The DFT code, with our own scripts for the modes and their slopes", "known_error": "In our only test on a metal, Sb, the slope was nearly twice the measured one, while in 14 insulators without moments, half of 62 measured slopes, all under 10 cm⁻¹ per GPa, were met within 0.4."}, "notes": ["A Grüneisen parameter is −d ln ν/d ln V, and a slope is that times the frequency over the bulk modulus, both at zero pressure and 0 K.", "In our tests, two codes' Grüneisen parameters differed by up to 0.15 for lines above 170 cm⁻¹, and mostly by up to 0.4 for those from 90 to 150, and none under 90 was compared. For a line near 90 cm⁻¹ that pressure softens fast, they were −5.9 and −4.4.", "In our tests on 20 non-magnetic metals in r²SCAN, 1.5 times the k-points along each axis changed the highest line's Grüneisen parameter by 3% or less in 18, and by 10 and 14% in the other two.", "The k-points can move a metal's low modes far: in our tests a denser mesh raised one by half in one metal, and made a large imaginary one real in another.", "The remaining notes are on the crystal's structure and ground state.", "r²SCAN can give a metal moments that are too large, or that the real one lacks, and can choose the wrong order."], "caution": "Some of these results are doubtful; see the notes after them.", "structure": {"origin_choice": 2, "cell": {"a": 7.101}, "sites": [["Zr", "8a", 0.125, 0.125, 0.125], ["Fe", "16d", 0.5, 0.5, 0.5]], "relaxed_in": "r²SCAN", "starting_structure": "a measured one from the Crystallography Open Database"}, "values": {"highest_mode_slope_cm-1_per_GPa": 4.8, "highest_mode_gruneisen_parameter": 1.95, "least_gruneisen_parameter_of_modes_from_50_cm-1": 0.69, "modes": [{"frequency_cm-1": 164, "symmetry": "T1u", "allowed_in": "infrared", "gruneisen_parameter": 1.6, "slope_cm-1_per_GPa": 1.9, "kinetic_energy_and_motion": "Zr 51%, Fe 49%"}, {"frequency_cm-1": 202, "symmetry": "T2u", "allowed_in": "neither Raman nor infrared", "gruneisen_parameter": 0.69, "slope_cm-1_per_GPa": 1.0, "kinetic_energy_and_motion": "Fe 100%"}, {"frequency_cm-1": 205, "symmetry": "T2g", "allowed_in": "Raman", "gruneisen_parameter": 1.07, "slope_cm-1_per_GPa": 1.6, "kinetic_energy_and_motion": "Zr 100%"}, {"frequency_cm-1": 242, "symmetry": "Eu", "allowed_in": "neither Raman nor infrared", "gruneisen_parameter": 1.65, "slope_cm-1_per_GPa": 3.0, "kinetic_energy_and_motion": "Fe 100%"}, {"frequency_cm-1": 263, "symmetry": "T1u", "allowed_in": "infrared", "gruneisen_parameter": 1.89, "slope_cm-1_per_GPa": 3.7, "kinetic_energy_and_motion": "Fe 96%"}, {"frequency_cm-1": 329, "symmetry": "A2u", "allowed_in": "neither Raman nor infrared", "gruneisen_parameter": 1.95, "slope_cm-1_per_GPa": 4.8, "kinetic_energy_and_motion": "Fe 100%"}], "bulk_modulus_GPa": 134}, "measured": ["Measured: bulk modulus 129 GPa (polycrystal, sound velocities).", "Measured: bulk modulus 148.2 GPa (longitudinal and transverse sound velocities)."], "ground_state": {"method": "r²SCAN", "program": "dft", "energy_above_hull_meV_per_atom": 0, "magnetic_order": "ferrimagnetic"}, "notes_on_the_results": {"notes": ["If it's really a metal, free electrons largely hide the infrared lines.", "A separate calculation of its harmonic spectrum, by frozen waves, found no imaginary mode at its own wavevectors."]}, "run_times": {"this_property": ["r²SCAN relaxation in a fixed cell, 3 runs (6 atoms, 1,024 k-points, spin-polarised, 1 step): 6 to 11 s each on 16 vCPUs (AMD EPYC), summing to 23 s.", "r²SCAN finite-difference Γ-point phonons with their ground state, 3 runs (6 atoms, 1,024 k-points, spin-polarised): 64 to 71 s each on 16 vCPUs (AMD EPYC), summing to 3.4 min.", "Together these used 60 vCPU-minutes."]}}